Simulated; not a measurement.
{"formula": "La6Ga2Bi", "space_group": "Immm", "property": "Bader charges", "method": {"name": "r²SCAN, with Bader's analysis of the density", "program": "our DFT code", "known_error": "In our tests on over 100 crystals, our DFT code's and VASP's mean charges of an element differed by 0.01 e in the median, and by about 0.3 e at most, in perchlorates, where our DFT code's match a calculation with all the electrons."}, "notes": ["Sites are numbered by element in the order of the structure's list, and are given only where an element's atoms differ by 0.05 e or more.", "A Bader charge is not an oxidation state: in a salt it's usually smaller, and in an alloy it also counts how the atoms share the space.", "Our own script averages the atoms' charges, and gives any maximum of the density on a bond between two like atoms of a non-metal or metalloid to those atoms.", "Electrons between the atoms, as in an electride, count as an atom's unless the density has a maximum there.", "The values leave out spin–orbit coupling."], "caution": "The crystal's structure or ground state is in some doubt; see the notes after the results.", "values": {"mean_charges_e": {"La": 0.82, "Ga": -1.56, "Bi": -1.79}, "charges_of_unlike_sites_e": {"La1": 0.64, "La2": 0.87, "La3": 0.94, "Ga1": -1.5, "Ga2": -1.62, "Bi1": -1.85, "Bi2": -1.73}, "mean_basin_volumes_Å3": {"La": 31.1, "Ga": 30.2, "Bi": 46.5}}, "structure": {"cell": {"a": 9.911, "b": 10.447, "c": 11.334}, "sites": [["La", "8l", 0, 0.2951, 0.238], ["La", "8m", 0.2062, 0, 0.178], ["La", "8n", 0.2836, 0.3065, 0], ["Ga", "4g", 0, 0.1276, 0], ["Ga", "4i", 0, 0, 0.3855], ["Bi", "2b", 0, 0.5, 0.5], ["Bi", "2d", 0.5, 0, 0.5]], "relaxed_in": "r²SCAN", "starting_structure": "a calculated one from the Alexandria database"}, "ground_state": {"method": "r²SCAN", "program": "our DFT code", "energy_above_hull_meV_per_atom": 66, "magnetic_order": "ferromagnetic", "kind_of_order_is_decided_in_this_method": false}, "notes_on_the_results": {"notes": ["The remaining notes are on the crystal's structure and ground state.", "The magnetic order is undecided, since the lowest states are too close to rank with confidence. DFT often gives a metal weak moments that the real one lacks, so this one's may not be real."]}, "run_times": {"this_property": ["Our DFT code, r²SCAN single point with Bader charges (18 atoms, 192 k-points, spin-polarised): 4.1 min on 16 vCPUs (Intel Xeon)."]}}